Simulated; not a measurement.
{"formula": "CaF2", "space_group": "Fm-3m", "property": "relaxed structure and ground state", "method": {"name": "r²SCANh", "program": "dft", "in_general": "The crystal is relaxed with density functional theory in a plane-wave PAW code, using r²SCANh, a hybrid of r²SCAN with a tenth of exact exchange, with spin. DFT starts from a learned potential's guess (PET-MAD or PET-OMat) where that lies near the starting structure, and from the starting structure too where the guess goes far. A few collinear magnetic orders are tried wherever a moment survives, and the relaxation keeps the starting symmetry unless such an order lowers it. All this is at 0 K, for perfectly ordered crystals, without zero-point energy, spin–orbit coupling, a Hubbard U or long-range dispersion forces. Here r²SCAN relaxes each crystal first and searches its magnetic orders. r²SCANh then relaxes it again on a coarser k-mesh, and its energy is corrected to the usual mesh by the change that r²SCAN shows between the two. That leaves an error of about 2 meV per atom in an insulator, and up to 20 in a metal. Where both functionals give a crystal no moments and a gap of over 0.15 eV, and r²SCAN shows that the coarser mesh displaces its structure, that is corrected in the same way."}, "values": {"volume_Å3_per_atom": 13.36, "density_g_per_cm3": 3.23, "formation_energy_eV_per_atom": -4.281, "band_gap_eV": 9.07, "least_direct_gap_eV": 9.34, "magnetic_order": "none"}, "structure": {"cell": {"a": 5.433}, "sites": [["Ca", "4a", 0, 0, 0], ["F", "8c", 0.25, 0.25, 0.25]], "relaxed_in": "r²SCANh", "starting_structure": "a measured one from the Crystallography Open Database", "before_relaxation": {"space_group": "Fm-3m", "cell": {"a": 5.463}, "sites": [["Ca", "4a", 0, 0, 0], ["F", "8c", 0.25, 0.25, 0.25]]}}, "measured": ["Measured at 298 K: a = 5.463 Å (Schreyer et al., Journal of Applied Crystallography, 2014; COD 2300449). The relaxed volume is 1.6% smaller."], "notes_on_the_results": {"notes": ["Relaxed CaF₂: space group Fm-3m, 3 atoms in the primitive cell, 13.36 Å³ per atom, 3.23 g/cm³", "Neighbours: Ca has 8 F at 2.35 Å [CaF₈ cube]. F has 4 Ca at 2.35 Å. The shortest Ca–Ca distance is 3.84 Å.", "Formation energy: −4.281 eV per atom, from fcc Ca (space group Fm-3m) and F₂ molecules.", "Magnetism: no moments.", "r²SCAN had relaxed the crystal to 13.41 Å³ per atom.", "Band gap (r²SCANh): 9.07 eV, indirect, from X to Γ. The least direct gap is 9.34 eV, at Γ. On this structure r²SCAN's gap is 8.05 eV, and its least direct gap is 8.32 eV."]}, "run_times": {"this_calculation": ["r²SCAN single point, 4 runs (3 atoms): from 1 s (1,024 k-points) to 3 s (4×4×4 k-mesh) on 4 vCPUs (Intel Xeon), summing to 8 s.", "r²SCAN relaxation (3 atoms, 6×6×6 k-mesh, 4 steps): 2 s on 4 vCPUs (Intel Xeon).", "r²SCANh relaxation (3 atoms, 4×4×4 k-mesh, 3 steps): 4 s on 16 vCPUs (Intel Xeon).", "r²SCAN single point with band energies, 2 runs (3 atoms, 6×6×6 k-mesh): 1 s (bands at 68 k-points) and 1 s (bands at 12 k-points) on 4 vCPUs (Intel Xeon).", "r²SCANh single point with band energies (3 atoms, 5×5×5 k-mesh, bands at 2 k-points): 4 s on 16 vCPUs (Intel Xeon).", "Together these used 2.9 vCPU-minutes."]}}